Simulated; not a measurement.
{"formula": "CaV2O6", "space_group": "C2/m", "property": "point defect", "of": {"defect": "V vacancy"}, "method": {"name": "r²SCAN supercell at one k-point, searched from several starting structures in PBEsol, corrected for its size, and set against HSE06's band edges", "program": "VASP 6.6.1, with our DFT code for the band edges and the permittivity, and pydefect 0.10.1 for the correction", "known_error": "This sort of defect wasn't checked systematically, but donors' levels deeper than 0.1 eV were 0.4 eV from measured ones on average, and anion vacancies' 0.6 eV; formation energies were 0.5 eV off for Schottky and Frenkel pairs, nearly all in halides, and a like calculation of neutral oxygen vacancies was 0.8 eV off."}, "notes": ["Charges from +1 to −5 were calculated, in a supercell of 54 atoms whose images lie 9.5 Å apart. There, at one mean-value k-point, away from Γ, VASP relaxed 60 defect structures with PBEsol, and then, with r²SCAN, the best at each charge that the defect held. A relaxation stops, often at its first step in the second functional, once it is predicted to gain under 4 meV more in the first or 8 meV in the second, and that gain is counted. One that runs out of steps may have up to 50 meV left. The size correction (after Kumagai and Oba) uses a static permittivity of 7.4 to 17.5 by axis.", "Each charge's spin was chosen at a k-point that splits degenerate levels, and in PBEsol unless another came close there, so a higher one may be the true one. Only the nearest neighbours are listed, so longer bonds may be left out.", "The remaining notes are on the crystal's structure and ground state.", "In our tests on thirteen oxides of pentavalent V, the gap in r²SCAN was from 13% narrower than the measured one to 30% wider, and more often wider."], "caution": "Some of these results are doubtful; see the notes after them.", "values": {"stable_charges": null, "transition_levels": null, "formation_energy_with_fermi_level_at_valence_band_top_eV": null, "formation_energy_with_fermi_level_in_mid_gap_eV": null}, "structure": {"cell": {"a": 10.114, "b": 3.636, "c": 7.131, "beta": 103.5}, "sites": [["Ca", "2a", 0, 0, 0], ["V", "4i", 0.2362, 0, 0.6712], ["O", "4i", 0.0902, 0, 0.7284], ["O", "4i", 0.246, 0, 0.3964], ["O", "4i", 0.3601, 0, 0.874]], "relaxed_in": "r²SCAN", "starting_structure": "a calculated one from the Materials Project"}, "ground_state": {"method": "r²SCAN", "program": "our DFT code", "energy_above_hull_meV_per_atom": 0, "magnetic_order": "none"}, "notes_on_the_results": {"notes": ["The band edges are HSE06's, by our DFT code, 4.5 eV apart. Aligned by the mean electrostatic potential, HSE06's valence-band top lies 0.72 eV below r²SCAN's, and its conduction-band bottom 0.63 eV above r²SCAN's, whose gap is 3.16 eV with the supercell's settings. Unless it is said below, a deep level stays put while those edges move, so its depth changes by that edge's shift.", "The defect's levels aren't settled, since at a charge of −5 the whole cell rearranged. Started from the same rearrangement, the perfect supercell gains nothing that matters in PBEsol, so the rearrangement is the defect's own, and reaches too far for this cell.", "The study goes on without counting those runs of the defect, so none of the numbers below is settled. That leaves no calculated state at a charge of −5, though one there may be stable. It may lie far lower, so any formation energy below may be far too high, and any charge beyond those that were calculated is a guess. As the Fermi level rises through the gap, the defect's charge goes from +1 to 0, then −1, then −2, then −3. (+1/0) lies 1.20 eV above the valence-band top and 3.30 eV below the conduction-band bottom. (0/−1) lies 2.20 eV above the valence-band top and 2.31 eV below the conduction-band bottom. (−1/−2) lies 3.48 eV above the valence-band top and 1.03 eV below the conduction-band bottom. (−2/−3) lies 3.76 eV above the valence-band top and 0.74 eV below the conduction-band bottom.", "At a charge of −3, one O atom nearby moves 2.3 Å, into the empty site, and then has 1 O at 1.47 Å, while one other O atom moves 2.2 Å away from the site. At a charge of −2, with one unpaired electron and 95% of the atoms' spin on two O, one O atom nearby moves 1.2 Å, and then has 1 O at 1.35 Å, while one other O atom moves 0.7 Å. At a charge of −1, with two unpaired electrons and 95% of the atoms' spin on two O, one O atom nearby moves 1.1 Å, and then has 1 O at 1.22 Å, while one other O atom moves 0.6 Å. At a charge of 0, with one unpaired electron and 86% of the atoms' spin on two O, one O atom nearby moves 1.7 Å, into the empty site, and then has 2 O at 1.30 to 1.41 Å. At a charge of +1, one O atom nearby moves 1.5 Å, and then has 2 O at 1.28 to 1.31 Å, while one other O atom moves 1.0 Å.", "Formation energy, not settled: 5.35 eV with the Fermi level in mid-gap (4.20 eV at the valence-band top and 1.32 eV at the conduction-band bottom), under the conditions of growth that favour the defect most, with a chemical potential, counted from the element at 0 K, of −6.02 eV for V, in equilibrium with O₂ gas at 1000 K and 1 bar and solid Ca₂V₂O₇ from the Materials Project. Under the conditions that favour it least, it costs 1.48 eV more.", "At a charge of 0 the defect can capture an electron from the conduction-band bottom, which frees 2.31 eV. Its luminescence isn't settled, since with the atoms held the charge of −1 didn't stay on the defect, so these numbers are only for information. The atoms then move, by 6.9 amu^½ Å in mass-weighted distance, and give 1.87 eV to phonons, so the emission peaks at 0.44 eV. By the forces that set off that motion, the phonons' mean energy is 15 meV, and so the Huang–Rhys factor is 121. That makes the band 0.40 eV wide at half its height in the cold, and 0.74 eV at 300 K. The two states' parabolas cross 0.03 eV up, which is the classical barrier to capture without light. Any error in HSE06's gap passes into these energies.", "At a charge of −1, −3 and −5 at least one starting structure didn't settle, or rearranged the whole cell, and is left out. At a charge of −3 or above, the vacancy's holes can bond the anions around it in many ways. So further starting structures brought those anions together, or moved one towards the empty site. The most promising new structures, if any, were also relaxed in r²SCAN, and count where it finds them clearly lower. A still lower one isn't ruled out. Not every starting structure settled in the search for a distortion that traps a hole at a charge of −3, so a lower state at a charge of −2 may have been missed.", "These further numbers aren't settled. A state at a charge of −5 isn't counted, since the whole cell rearranged. If it is counted, then by r²SCAN's own states, at +1, 0, −1, −2, −3 and −5, (−2/−5) lies 1.01 eV below the conduction-band bottom. At a charge of −2 the search for a trapped hole found one that is bound by 3.02 eV, but its level reached the gap's other edge, where this method can't follow it. The distortion that traps the hole costs 0.92 eV, so that its light would peak at 0.56 eV."]}, "run_times": {"this_property": ["Our DFT code, r²SCAN single point (9 atoms, 100 k-points): 4 s on 4 vCPUs (AMD EPYC 9R45).", "Our DFT code, HSE06 single point with band energies (9 atoms, 50 k-points, bands at 4 k-points): 35 s on 16 vCPUs (AMD EPYC).", "Our DFT code, r²SCAN single point with band energies (9 atoms, 162 k-points, bands at 4 k-points): 9 s on 4 vCPUs (AMD EPYC).", "Our DFT code, r²SCAN DFPT Γ-point phonons, permittivity and Born charges with their ground state (9 atoms, 100 k-points, further k-points of its own for the field's response): 62 s on 4 vCPUs (Intel Xeon Platinum 8488C).", "pydefect, finite-size charge corrections, 75 runs: 1 to 3 s each on 4 vCPUs, summing to 2.8 min.", "Its runs, timed or not, include those on the perfect crystal, and any on an element, but not those behind its hull of competing phases."]}}